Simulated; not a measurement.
{"formula": "C14H18N2O4S", "space_group": "P-1", "property": "orbital make-up of the electronic states", "method": {"name": "r²SCAN+rVV10, with Löwdin's projections of the states", "program": "our DFT code", "known_error": "In our tests on 61 crystals, our DFT code and VASP agreed within 0.05 eV on a centre and 1 point on a share nine times in ten, but another choice of orbitals often changes a share by 10 to 60% of itself, and typically moves a centre by 0.1 eV, or by 0.3 for an early metal's d and 0.7 for a metal's p."}, "notes": ["Our DFT code projects the states on free atoms' orbitals, made orthogonal by Löwdin's method, and our own script averages over energy, so counts and shares are approximate.", "A shell's centre is the mean energy of the middle 80% of its filled states, over all its element's atoms, and its marks are the means around their 10% and 90% points. Its count includes its share of the bonds, so a formally empty shell has one too.", "Energies are from the valence-band top, and states are counted down to −12 eV. A shell may have gaps between its marks, so its centre is a mean and needn't be a level. Weight in a distant band can pull a mark far out, and the centre too.", "The shares of the highest filled and the lowest empty state are means over any states that are degenerate with them. Those within 0.3 eV can differ, since a flatter band nearby can outweigh that state.", "The rest of the states lies in shells that aren't named, such as most elements' outer s, or in no orbital, as between the atoms.", "The remaining notes are on the crystal's structure and ground state.", "In a crystal of molecules, the gap in r²SCAN+rVV10 was typically 35 to 45% narrower than by G₀W₀ in our tests."], "caution": "Some of these results are doubtful; see the notes after them.", "structure": {"cell": {"a": 5.625, "b": 9.513, "c": 13.41, "alpha": 73.39, "beta": 84.37, "gamma": 81.15}, "sites": [["C", "2i", 0.0073, 0.2737, 0.201], ["C", "2i", 0.0504, 0.8375, 0.7011], ["C", "2i", 0.0876, 0.1587, 0.7798], ["C", "2i", 0.088, 0.7907, 0.0603], ["C", "2i", 0.0946, 0.2218, 0.8608], ["C", "2i", 0.1062, 0.9159, 0.2216], ["C", "2i", 0.2099, 0.3725, 0.4422], ["C", "2i", 0.238, 0.8232, 0.6285], ["C", "2i", 0.2804, 0.8651, 0.0629], ["C", "2i", 0.2907, 0.9279, 0.1438], ["C", "2i", 0.311, 0.3858, 0.0738], ["C", "2i", 0.3465, 0.5498, 0.66], ["C", "2i", 0.4102, 0.5396, 0.3106], ["C", "2i", 0.4452, 0.2772, 0.4761], ["H", "2i", 0.0823, 0.7414, -0.003], ["H", "2i", 0.0799, 0.367, 0.5086], ["H", "2i", 0.1358, 0.3318, 0.3846], ["H", "2i", 0.2285, 0.1672, 0.7179], ["H", "2i", 0.2472, 0.4978, 0.0794], ["H", "2i", 0.2429, 0.2817, 0.8623], ["H", "2i", 0.2239, 0.5382, 0.7286], ["H", "2i", 0.2729, 0.9248, 0.5709], ["H", "2i", 0.2333, 0.3749, 0.0054], ["H", "2i", 0.2727, 0.5106, 0.6017], ["H", "2i", 0.3394, 0.5048, 0.2492], ["H", "2i", 0.369, 0.2158, 0.2161], ["H", "2i", 0.4249, 0.8726, 0.0026], ["H", "2i", 0.4426, 0.9824, 0.1489], ["H", "2i", 0.4285, 0.6572, 0.2817], ["H", "2i", 0.4172, 0.1616, 0.5055], ["H", "2i", 0.5064, 0.3716, 0.0647], ["H", "2i", 0.4825, 0.6889, 0.4626], ["O", "2i", 0.0184, 0.8928, 0.4192], ["O", "2i", 0.1542, 0.6404, 0.8505], ["O", "2i", 0.2429, 0.524, 0.3983], ["O", "2i", 0.3756, 0.0095, 0.3282], ["N", "2i", 0.2412, 0.2769, 0.1678], ["N", "2i", 0.3773, 0.7049, 0.6126], ["S", "2i", 0.1238, 0.9901, 0.3276]], "relaxed_in": "r²SCAN+rVV10", "starting_structure": "a measured one from the Crystallography Open Database"}, "values": {"filled_shells": {"C 2p": {"electrons_per_atom": 2.8, "centre_eV": -5.38, "lower_mark_eV": -9.5, "upper_mark_eV": -1.8}, "H 1s": {"electrons_per_atom": 0.7, "centre_eV": -5.86, "lower_mark_eV": -10.0, "upper_mark_eV": -3.0}, "O 2p": {"electrons_per_atom": 4.7, "centre_eV": -3.66, "lower_mark_eV": -7.3, "upper_mark_eV": -1.1}, "N 2p": {"electrons_per_atom": 3.3, "centre_eV": -5.33, "lower_mark_eV": -9.8, "upper_mark_eV": -0.7}, "S 3p": {"electrons_per_atom": 1.7, "centre_eV": -7.41, "lower_mark_eV": -10.2, "upper_mark_eV": -4.7}}, "shares_within_0.3_eV_of_the_valence_band_top_percent": {"C 2p": 47, "N 2p": 29, "O 2p": 14, "H 1s": 6, "the rest": 3}, "shares_within_0.3_eV_of_the_conduction_band_bottom_percent": {"C 2p": 82, "N 2p": 3, "O 2p": 3, "S 3p": 3, "H 1s": 1, "the rest": 9}, "shares_of_the_highest_filled_state_percent": {"C 2p": 46, "N 2p": 28, "O 2p": 17, "H 1s": 7, "S 3p": 1, "the rest": 3}, "shares_of_the_lowest_empty_state_percent": {"C 2p": 83, "O 2p": 2, "N 2p": 2, "S 3p": 2, "H 1s": 1, "the rest": 9}}, "ground_state": {"method": "r²SCAN+rVV10", "program": "our DFT code", "energy_above_hull_meV_per_atom": 224, "magnetic_order": "none"}, "notes_on_the_results": {"notes": ["What a shell has below the lowest energy that is counted, as in the 2s bands of N, O and F, is left out, so its count can be short. That limit may run through a band here, so the marks and centres of S 3p may depend on it."]}, "run_times": {"this_property": ["Our DFT code, r²SCAN+rVV10 single point with density of states (78 atoms, 45 k-points, 300-point k-mesh for the density of states): 4.2 min on 16 vCPUs (Intel Xeon)."]}}